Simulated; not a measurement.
{"formula": "Sr2PaO4", "space_group": "Pbam", "property": "orbital make-up of the electronic states", "method": {"name": "r²SCAN, with Löwdin's projections of the states", "program": "our DFT code", "known_error": "In our tests on 61 crystals, our DFT code and VASP agreed within 0.05 eV on a centre and 1 point on a share nine times in ten, but another choice of orbitals often changes a share by 10 to 60% of itself, and typically moves a centre by 0.1 eV, or by 0.3 for an early metal's d and 0.7 for a metal's p."}, "notes": ["Our DFT code projects the states on free atoms' orbitals, made orthogonal by Löwdin's method, and our own script averages over energy, so counts and shares are approximate.", "A shell's centre is the mean energy of the middle 80% of its filled states, over all its element's atoms, and its marks are the means around their 10% and 90% points. Its count includes its share of the bonds, so a formally empty shell has one too.", "What a shell has below the lowest energy that is counted, as in the 2s bands of N, O and F, is left out, so its count can be short.", "Energies are from the valence-band top, and states are counted down to −12 eV. A shell may have gaps between its marks, so its centre is a mean and needn't be a level. Weight in a distant band can pull a mark far out, and the centre too.", "In reality the 5f states of Pa are much changed by spin–orbit coupling and by correlation, which are left out, so their figures are only a rough guide.", "The shares of the highest filled and the lowest empty state are means over any states that are degenerate with them. Those within 0.3 eV can differ, since a flatter band nearby can outweigh that state.", "The rest of the states lies in shells that aren't named, such as most elements' outer s, or in no orbital, as between the atoms. At the lowest empty state it is so large that the named shells are a poor description. Most metals' empty p shells aren't projected on, so their neighbours' counts and shares take in part of that weight.", "The empty d shell of Sr is projected on for the shares, and not for the counts.", "The d shells of Sr and Pa are wide enough to take in part of the neighbours' states, so their weight in the filled states can be too high.", "The remaining notes are on the crystal's structure and ground state.", "Few compounds of Pa have been made, so a missing competing phase is likelier than usual.", "A partly filled 5f shell has several states in r²SCAN, and a calculation can end in one that is up to 0.1 eV per atom above the lowest, with another gap and another ranking of the magnetic orders.", "r²SCAN puts the filled 5f levels of protactinium too high and the empty ones too low, so the real gap may be much wider than r²SCAN's, as it was by 1.5 to 2 eV in our tests of three dioxides.", "The ground state's two gaps alone don't show whether spin–orbit coupling has inverted the bands.", "r²SCAN can choose the wrong magnetic order, or give one to a crystal that really has none."], "caution": "The crystal's structure or ground state is in some doubt; see the notes after the results.", "values": {"filled_shells": {"Pa 6d": {"electrons_per_atom": 1.5, "centre_eV": -6.1, "lower_mark_eV": -6.7, "upper_mark_eV": -5.0}, "Pa 5f": {"electrons_per_atom": 1.8, "centre_eV": -2.45, "lower_mark_eV": -5.6, "upper_mark_eV": 0.0}, "O 2p": {"electrons_per_atom": 5.0, "centre_eV": -5.31, "lower_mark_eV": -6.4, "upper_mark_eV": -4.3}}, "shares_within_0.3_eV_of_the_valence_band_top_percent": {"Pa 5f": 88, "Sr 4d": 8, "O 2p": 2, "Pa 6d": 1, "the rest": 2}, "shares_within_0.3_eV_of_the_conduction_band_bottom_percent": {"Sr 4d": 32, "Pa 6d": 13, "Pa 5f": 10, "O 2p": 7, "the rest": 38}, "shares_of_the_highest_filled_state_percent": {"Pa 5f": 89, "Sr 4d": 6, "O 2p": 2, "Pa 6d": 1, "the rest": 2}, "shares_of_the_lowest_empty_state_percent": {"Sr 4d": 29, "Pa 6d": 12, "O 2p": 7, "the rest": 51}}, "structure": {"cell": {"a": 6.142, "b": 10.38, "c": 3.637}, "sites": [["Sr", "4g", 0.0619, 0.3205, 0], ["Pa", "2b", 0, 0, 0.5], ["O", "4g", 0.2206, 0.0478, 0], ["O", "4h", 0.145, 0.8059, 0.5]], "relaxed_in": "r²SCAN", "starting_structure": "a calculated one from the Alexandria database"}, "ground_state": {"method": "r²SCAN", "program": "our DFT code", "energy_above_hull_meV_per_atom": 0, "magnetic_order": "antiferromagnetic"}, "notes_on_the_results": {"notes": ["The remaining notes are on the crystal's structure and ground state.", "The ground state's moments on protactinium are the spins alone, without the orbital moments that spin–orbit coupling brings. The real moments on protactinium, and their order, may be quite different, or they may vanish."]}, "run_times": {"this_property": ["Our DFT code, r²SCAN single point with density of states, 2 runs (28 atoms, 75 k-points, 486-point k-mesh for the density of states, spin-polarised): 1.8 to 4.1 min each on 16 vCPUs.", "Of these, the runs added for the analysis of the shells (methods run: r²SCAN) used 29 vCPU-minutes.", "Of these, the runs added for the analysis of the band edges (methods run: r²SCAN) used 65 vCPU-minutes.", "A calculation may also rest on runs that weren't added for it."]}}